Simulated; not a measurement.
{"formula": "Pd2S3", "space_group": "Cmcm", "property": "band gap under pressure", "method": {"name": "r²SCAN+rVV10, from cells of slightly less and more volume with the shape and atoms relaxed, at 0 K", "program": "dft", "known_error": "In our tests of r²SCAN on nine mostly stiff crystals without moments, the gap's dE/d ln V was on average 1.0 eV from the measured one and its dE/dP 7 meV per GPa, though a soft crystal's error per GPa can be many times that."}, "notes": ["Its molecules, chains or layers are only weakly bound to one another, so the modulus, and any slope per GPa, is rough."], "caution": "Some of these results are doubtful; see the notes after them.", "values": {"gap_slope_with_pressure_meV_per_GPa": -29.7, "gap_slope_with_log_volume_eV": 0.85, "least_direct_gap_slope_with_log_volume_eV": 2.62, "hydrostatic_bulk_modulus_GPa": 28.5}, "structure": {"cell": {"a": 5.87, "b": 11.967, "c": 5.685}, "sites": [["Pd", "8d", 0.25, 0.25, 0], ["S", "4c", 0, 0.1435, 0.25], ["S", "8g", 0.1769, 0.4004, 0.25]], "relaxed_in": "r²SCAN+rVV10", "starting_structure": "a calculated one from the Open Quantum Materials Database"}, "ground_state": {"method": "r²SCAN+rVV10", "program": "dft", "energy_above_hull_meV_per_atom": 74, "band_gap_eV": 0.36, "magnetic_order": "none"}, "notes_on_the_results": {"notes": ["With 1% less and more volume (steps of 0.01 in ln V), and the shape and atoms relaxed, the pressure changes by +0.30 and −0.27 GPa, which is a bulk modulus of 28.5 GPa. Each 1% of volume changes a by 0.02%, b by 0.83% and c by 0.15%.", "The r²SCAN+rVV10 gap changes by −9 meV when squeezed and by +8 meV when stretched, so dE/d ln V is 0.85 eV and dE/dP is −29.7 meV per GPa.", "The least direct gap changes by −27 meV when squeezed and by +26 meV when stretched, so its dE/d ln V is 2.62 eV and its dE/dP is −91.8 meV per GPa.", "A slope of under 1 eV in the volume is within the method's error, so even its sign is unsure.", "The remaining notes are on the crystal's structure and ground state.", "In r²SCAN+rVV10, a gap as narrow as this crystal's is often half the real one, or less."]}, "run_times": {"this_property": ["r²SCAN+rVV10 relaxation in a fixed cell, 6 runs (10 atoms, 200 k-points): from 4 s (1 step) to 13 s (4 steps) on 16 vCPUs (AMD EPYC), summing to 55 s.", "r²SCAN+rVV10 single point with band energies, 3 runs (10 atoms, 128 k-points, bands at 37 k-points): 15 to 16 s each on 4 vCPUs (AMD EPYC), summing to 46 s.", "Together these used 18 vCPU-minutes."]}}